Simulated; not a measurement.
{"formula": "YPtCrO6", "space_group": "P-31c", "property": "dielectric response", "method": {"name": "PBEsol+U (U = 2.8 eV on Cr) perturbation theory, at 0 K", "program": "dft", "known_error": "In our tests of PBEsol on magnetic insulators, nearly all with a U, the electronic permittivity was typically 17% above the measured one (17 crystals, whose mean errors ran from 5 to 40%), and the static one typically 15% off, mostly too high, and at worst by about 43% (19, many measured at room temperature), but no tested crystal had a moment on a 4d or 5d metal."}, "notes": ["HSE06, or a U, can also open a gap in a crystal that is really a metal, and an insulator's response then doesn't apply to it.", "The remaining notes are on the crystal's structure and ground state.", "Without a U, r²SCAN can turn an insulating oxide or halide with moments into a metal.", "r²SCAN can give a metal moments that are too large, or that the real one lacks, and can choose the wrong order."], "caution": "Some of these results are doubtful; see the notes after them.", "structure": {"cell": {"a": 5.076, "c": 9.611}, "sites": [["Y", "2b", 0, 0, 0], ["Pt", "2c", "1/3", "2/3", 0.25], ["Cr", "2d", "2/3", "1/3", 0.25], ["O", "12i", 0.015, 0.3718, 0.6405]], "relaxed_in": "r²SCAN", "starting_structure": "a calculated one from the Open Quantum Materials Database"}, "values": {"static_permittivity": null, "electronic_permittivity": null, "ionic_permittivity": null, "refractive_index": null, "principal_refractive_indices": null, "birefringence": null, "reflectance_below_the_gap": null, "electronic_polarisability_Å3_per_formula_unit": null, "static_permittivity_tensor": null, "electronic_permittivity_tensor": null, "born_charges_e": null, "infrared_active_frequencies_cm-1": null, "permittivity_that_each_adds": null, "other_optical_frequencies_cm-1": null, "highest_polar_longitudinal_frequency_cm-1": null}, "ground_state": {"method": "r²SCAN", "program": "dft", "energy_above_hull_meV_per_atom": 146, "magnetic_order": "ferromagnetic"}, "notes_on_the_results": {"notes": ["No permittivity is given. In r²SCAN the gap is under 0.3 eV, so the crystal was relaxed again in PBEsol+U, with a U of 2.8 eV on Cr. These results are for that crystal, and the structure that is given is the one from which it began. The new cell is 0.4% smaller. In PBEsol+U the crystal has no gap, so it screens a steady field completely.", "The crystal has no gap in r²SCAN, and a separate run found one of 0.65 eV in HSE06. That gap is without spin–orbit coupling, which could narrow or close it.", "The remaining notes are on the crystal's structure and ground state.", "A distortion to a lower symmetry strains the crystal by up to 0.5% and shifts atoms by up to 0.02 Å, which is averaged out in the structure that is given."]}, "run_times": {"this_property": ["r²SCAN+U single point, 12 runs (18 atoms, spin-polarised): from 17 s (30 k-points, light settings) to 58 s (48 k-points) on 4 vCPUs (Intel Xeon), summing to 6.8 min.", "r²SCAN+U search for the lowest filling of the orbitals, 2 runs (18 atoms, 12 k-points, spin-polarised, light settings): 23 s to 3.0 min each on 4 vCPUs (Intel Xeon).", "r²SCAN+U relaxation, 2 runs (18 atoms, spin-polarised): 58 s (432 k-points, 2 steps) and 71 s (180 k-points, 9 steps) on 16 vCPUs (Intel Xeon).", "PBEsol+U single point, 8 runs (18 atoms, spin-polarised): from 11 s (32 k-points, light settings) to 28 s (48 k-points) on 4 vCPUs (Intel Xeon), summing to 2.7 min.", "PBEsol+U search for the lowest filling of the orbitals, 2 runs (18 atoms, spin-polarised, light settings): 18 s (18 k-points) and 86 s (12 k-points) on 4 vCPUs (Intel Xeon).", "PBEsol+U relaxation, 2 runs (18 atoms, spin-polarised): 55 s (432 k-points, 2 steps) and 60 s (180 k-points, 13 steps) on 16 vCPUs (Intel Xeon).", "PBEsol+U single point with band energies, 2 runs (18 atoms, 432 k-points, spin-polarised): 47 s (bands at 118 k-points) and 65 s (bands at 310 k-points) on 16 vCPUs (Intel Xeon).", "Together these used 2.6 vCPU-hours."]}}